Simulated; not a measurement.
{"property": "hyperfine couplings of a paramagnetic defect, as ESR and ENDOR would see them", "host": "4H-SiC", "formula": "SiC", "defect": "B on a site of C next to Sc on a site of Si", "symbol": "B_C–Sc_Si", "charge": -1, "spin_S": "1/2", "lies_on": "the hexagonal site of C and the quasi-cubic site of Si", "method": "Every coupling is calculated by DFT, and not measured, in the plane-wave PAW program VASP 6.6.1 (a patched build), with the tensors as in Szász, Hornos, Marsman and Gali (Phys. Rev. B 88, 075202). Each is under its method's name: the screened hybrid HSE06; DD-PBE0, an unscreened hybrid with a share of 1/ε∞ = 0.151 of exact exchange (with ε∞ from r²SCAN in our DFT code); the meta-GGA r²SCAN; or the GGA PBEsol. With less exact exchange a trapped carrier tends to spread further. The cell has 160 sites, on r²SCAN's lattice from our DFT code, with the Γ point alone, a cutoff of 400 eV and the PAW files B, C, Sc_sv and Si_GW. The starting structure and the spin came from an earlier search over sites, shapes and spins, in r²SCAN and HSE06 in our DFT code. HSE06 relaxed it at that spin, aiming at forces under 0.05 eV/Å. Each method was then made self-consistent at that one structure and spin, from HSE06's orbitals. To show the one k-point's error, which is probably smaller in the hybrids, PBEsol was also run on a 2×2×2 Monkhorst–Pack mesh. The contact term includes VASP's perturbative term for the core's polarisation at B, C and Sc, which VASP finds with a GGA's potential in every method. It leaves out the frozen core's polarisation at Si. The calculation is scalar-relativistic, with no spin–orbit coupling, and so has no g shift and no orbital term. It has no vibrations either. Nuclear spins, moments and abundances are from EasySpin's table, after Stone (IAEA INDC(NDS)-0658 and 0650).", "lab_check": "Couplings of a host's own d metal, or of a guest like it, with spin in its d shell are hardly checked, and may be as poor as those of other transition metals. For transition-metal guests' own nuclei, the method missed its check against 28 measured couplings: HSE06's median error in a coupling's size was 39%, with 8 within 30%. DD-PBE0's was 39%, r²SCAN's 51% and PBEsol's 48%. Even the 16 d³ and d⁵ ions of V to Fe, which have little orbital moment, were all too small in size in HSE06, by 30 to 57%. The 5 d⁷ and d⁸ ions of Co, Ni and Cu, whose orbital term is left out, were all too large, by 15 to 216%. For nuclei other than transition-metal guests' own, the method passed its check against 73 measured couplings of 45 centres: HSE06's median error in a coupling's size was 7%, with 65 within 30%. DD-PBE0's was 7%, r²SCAN's 10% and PBEsol's 19%. HSE06's median error in 16 measured quadrupole couplings' sizes was 8%, and 58 of 71 centres had the point group of their source's model. Signs weren't checked, and many of the measured values were read from abstracts or from others' tables. Another 8 measured centres have no finished calculation.", "known_error": "In tests in HSE06 on a few centres, the largest coupling of the atom with the most spin changed by up to 7% in a cell twice as large (5 centres, in SiC, AlN, Si₃N₄ and HfO₂), by up to 3% with a higher cutoff and finer grids (9 centres), and by under 1% when relaxed further (10). In the first two of those tests, weaker couplings changed by up to 11% and 6%. All of those were at the Γ point. For five more centres in smaller cells of InGaZnO₄, In₂O₃ and ZnO, three of them at a mean-value point, the higher cutoff and finer grids changed none by over 4%. In narrower gaps the spin reaches further, and the errors are larger: for Se⁺ in Si, in PBEsol, 512 sites on a mesh changed the nearest Si's coupling by about 20%, and a weaker one by over a factor of two. Each PAW file was tested on a few small radicals or free ions, against all-electron X2C in PySCF in the same functional, with the coupling's operator by our own code. Each isotope below has VASP's error in a for the worst test with s-like spin, and for the worst with pure p or d spin, whose a comes from polarisation alone, where there was such a test. Those errors are percentages of the all-electron HSE06 value, and a positive one lies on the side away from zero. With p or d spin, much of r²SCAN's and PBEsol's difference from HSE06 in a is this error in the core's treatment, so b and the atoms' spins compare the functionals more fairly. The field gradients weren't tested in that way. Quadrupole couplings of B, Zn, Ga, Ge and In may be somewhat off. Searching 61 defects again, with three times the random moves, found a lower state at 7 of their 183 stable charges (4%).", "definitions": "Couplings are for H = S·A·I, with the state's whole spin S, and include the sign of the isotope's magnetic moment. The isotropic part a is the contact term. The axial part b is half of the dipolar principal value of largest size, so an axial tensor has a + 2b along its axis and a − b across it. At g = 2, 28.0 MHz splits a line by 1 mT. Vzz is the electric field gradient's principal value of largest size, and η is |Vxx − Vyy|/|Vzz|. In the methods other than HSE06, b and Vzz are from the principal values whose axes lie nearest to HSE06's. An atom's spin is the net spin, in electrons, of all the space that is nearer to it than to any other atom, so a vacancy's is shared among its neighbours. The parts by angular momentum are those within its PAW sphere, which misses much of a diffuse orbital and can take in some of a neighbour's. Places are in Å from the defect's middle. They and the axes are in the Cartesian frame of the primitive cell below. A small v is a vacancy.", "notes": ["Spin lies in the d shell of Sc. Except in high-spin d⁵ and octahedral d³, the missing orbital term can change its couplings by up to a factor of three, or even their sign."], "structure_in_HSE06": {"in_words": "One B lies 0.36 Å from a 4-fold site of C, with 3 Si at 1.90 to 1.91 Å and 1 Sc at 2.15 Å. One Sc lies on a 4-fold site of Si, with 3 C at 2.11 to 2.15 Å and 1 B at 2.15 Å. Those two atoms are 2.15 Å apart.", "atoms_as_element_x_y_z_spin": ["B 0.00 -1.03 -0.32 0.55", "Sc 0.00 1.03 0.32 0.20", "Si 1.63 -1.60 0.47 0.01", "Si -1.63 -1.61 0.47 0.01", "Si 0.00 -0.70 -2.20 0.02", "C -1.73 2.08 -0.28 0.01", "C 1.73 2.08 -0.28 0.01", "C 0.00 1.08 2.47 0.00"]}, "spin_on_all_atoms_by_element": {"HSE06": {"B": 0.55, "C": 0.17, "Sc": 0.2, "Si": 0.08}, "DD-PBE0": {"B": 0.54, "C": 0.18, "Sc": 0.2, "Si": 0.09}, "r²SCAN": {"B": 0.55, "C": 0.17, "Sc": 0.21, "Si": 0.07}, "PBEsol": {"B": 0.49, "C": 0.2, "Sc": 0.2, "Si": 0.11}, "PBEsol on the mesh": {"B": 0.5, "C": 0.2, "Sc": 0.19, "Si": 0.11}}, "isotopes": {"⁴⁵Sc": {"I": "7/2", "γ/2π_MHz/T": 10.359, "Q_barn": -0.22, "natural_abundance_percent": 100.0, "tests_on_radicals": {"with pure d spin": {"all_electron_a_in_HSE06_MHz": -230, "VASP's_error_percent": {"HSE06": 3, "r²SCAN": -24, "PBEsol": 4}}, "with s-like spin": {"all_electron_a_in_HSE06_MHz": 1569, "VASP's_error_percent": {"HSE06": -4, "r²SCAN": 1, "PBEsol": -4}}, "VASP's_error_in_b_in_HSE06_percent": 13}}, "¹¹B": {"I": "3/2", "γ/2π_MHz/T": 13.663, "Q_barn": 0.04059, "natural_abundance_percent": 80.1, "tests_on_radicals": {"with s-like spin": {"all_electron_a_in_HSE06_MHz": 375, "VASP's_error_percent": {"HSE06": 1, "r²SCAN": 2, "PBEsol": 4}}, "with pure p spin": {"all_electron_a_in_HSE06_MHz": -22.0, "VASP's_error_percent": {"HSE06": 99, "r²SCAN": -81, "PBEsol": 5}}, "VASP's_error_in_b_in_HSE06_percent": 2}}, "¹³C": {"I": "1/2", "γ/2π_MHz/T": 10.708, "natural_abundance_percent": 1.07, "tests_on_radicals": {"with s-like spin": {"all_electron_a_in_HSE06_MHz": 288, "VASP's_error_percent": {"HSE06": 1, "r²SCAN": 9, "PBEsol": 5}}, "with pure p spin": {"all_electron_a_in_HSE06_MHz": 83.2, "VASP's_error_percent": {"HSE06": 5, "r²SCAN": 40, "PBEsol": 19}}, "VASP's_error_in_b_in_HSE06_percent": 3}}, "²⁹Si": {"I": "1/2", "γ/2π_MHz/T": -8.465, "natural_abundance_percent": 4.6832, "tests_on_radicals": {"with s-like spin": {"all_electron_a_in_HSE06_MHz": -416, "VASP's_error_percent": {"HSE06": 1, "r²SCAN": -5, "PBEsol": 2}}, "with pure p spin": {"all_electron_a_in_HSE06_MHz": -145, "VASP's_error_percent": {"HSE06": 3, "r²SCAN": -15, "PBEsol": 8}}, "VASP's_error_in_b_in_HSE06_percent": -1}}}, "about_the_shells": "No symmetry was imposed on the runs. The approximate point group has those of the crystal's operations that keep the nearby atoms within 0.07 Å (0.2 Å in a flexible network, if its bonds match), and the main spins and their couplings within 15%, in HSE06 or on a mesh if one was run. Spins and tensors are averaged over it, since the supercell and its k-point often have less symmetry than the defect. Where they split like nuclei by more than that, the group found is too low. A shell is the nuclei of one element that lie about as far from the defect's middle and whose principal values match within about 5% of the largest, by symmetry or by chance. Its values are their mean, and its place, neighbours and axis are those of one of them. Only the defect's own atoms, those with the most spin and the most strongly coupled are given, and none that lies nearly as close to the defect's image in the next cell. The values are for one frozen structure, whose spin can be gathered on fewer atoms than ESR finds. A real centre that hops or tunnels between like distortions shows their average, and one on another of the host's sites may differ.", "approximate_point_group": "Cs", "shells": [{"nucleus": "⁴⁵Sc", "count": 1, "role": "the defect's own", "place_Å": "0.00 1.03 0.32", "from_the_nearest_atom_with_the_most_spin_Å": 2.15, "neighbours": "3 C at 2.11 to 2.15 Å and 1 B at 2.15 Å", "spin_on_each_atom": {"HSE06": 0.197, "DD-PBE0": 0.199, "r²SCAN": 0.208, "PBEsol": 0.198, "PBEsol on the mesh": 0.192}, "spin_in_its_sphere_in_HSE06": {"s": 0.021, "p": 0.035, "d": 0.184}, "isotropic_a_MHz": {"HSE06": 231, "DD-PBE0": 211, "r²SCAN": 265, "PBEsol": 160, "PBEsol on the mesh": 187}, "core's_part_of_a_in_HSE06_MHz": -27.1, "axial_b_MHz": {"HSE06": 33.0, "DD-PBE0": 32.9, "r²SCAN": 33.0, "PBEsol": 32.2, "PBEsol on the mesh": 32.4}, "principal_values_in_HSE06_MHz": [297, 199, 197], "axis_of_b_in_HSE06": "0.00 0.97 0.25", "quadrupole_coupling_eQVzz/h_MHz": {"HSE06": -16.2, "DD-PBE0": -16.1, "r²SCAN": -15.7, "PBEsol": -16.1, "PBEsol on the mesh": -16.5}, "η_in_HSE06": 0.71}, {"nucleus": "¹¹B", "count": 1, "role": "the defect's own and the one with the most spin in HSE06", "place_Å": "0.00 -1.03 -0.32", "neighbours": "3 Si at 1.90 to 1.91 Å and 1 Sc at 2.15 Å", "spin_on_each_atom": {"HSE06": 0.552, "DD-PBE0": 0.536, "r²SCAN": 0.547, "PBEsol": 0.491, "PBEsol on the mesh": 0.498}, "spin_in_its_sphere_in_HSE06": {"s": 0.021, "p": 0.296}, "isotropic_a_MHz": {"HSE06": 42.5, "DD-PBE0": 39.4, "r²SCAN": 73.9, "PBEsol": 34.4, "PBEsol on the mesh": 35.0}, "core's_part_of_a_in_HSE06_MHz": -48.8, "axial_b_MHz": {"HSE06": 36.5, "DD-PBE0": 35.8, "r²SCAN": 37.4, "PBEsol": 32.6, "PBEsol on the mesh": 32.9}, "principal_values_in_HSE06_MHz": [116, 6.2, 5.93], "axis_of_b_in_HSE06": "0.00 0.95 0.33", "quadrupole_coupling_eQVzz/h_MHz": {"HSE06": 2.03, "DD-PBE0": 2.01, "r²SCAN": 1.98, "PBEsol": 1.92, "PBEsol on the mesh": 1.92}, "η_in_HSE06": 0.07}, {"nucleus": "¹³C", "count": 2, "place_Å": "1.57 -3.37 -0.20", "from_the_nearest_atom_with_the_most_spin_Å": 2.82, "neighbours": "4 Si at 1.86 to 1.90 Å", "spin_on_each_atom": {"HSE06": 0.044, "DD-PBE0": 0.044, "r²SCAN": 0.043, "PBEsol": 0.046, "PBEsol on the mesh": 0.046}, "spin_in_its_sphere_in_HSE06": {"s": 0.004, "p": 0.022}, "isotropic_a_MHz": {"HSE06": 25.4, "DD-PBE0": 23.8, "r²SCAN": 27.7, "PBEsol": 20.3, "PBEsol on the mesh": 23.3}, "core's_part_of_a_in_HSE06_MHz": -4.08, "axial_b_MHz": {"HSE06": 4.35, "DD-PBE0": 4.41, "r²SCAN": 4.45, "PBEsol": 4.51, "PBEsol on the mesh": 4.5}, "principal_values_in_HSE06_MHz": [34.1, 21.1, 21.0], "axis_of_b_in_HSE06": "-0.40 0.92 0.04"}, {"nucleus": "²⁹Si", "count": 1, "place_Å": "0.00 -0.70 -2.20", "from_the_nearest_atom_with_the_most_spin_Å": 1.91, "neighbours": "3 C at 1.88 to 1.89 Å and 1 B at 1.91 Å", "spin_on_each_atom": {"HSE06": 0.021, "DD-PBE0": 0.022, "r²SCAN": 0.017, "PBEsol": 0.025, "PBEsol on the mesh": 0.025}, "spin_in_its_sphere_in_HSE06": {"s": -0.003, "p": -0.004, "d": 0.013}, "isotropic_a_MHz": {"HSE06": 30.0, "DD-PBE0": 27.6, "r²SCAN": 30.1, "PBEsol": 21.3, "PBEsol on the mesh": 21.5}, "axial_b_MHz": {"HSE06": -2.4, "DD-PBE0": -2.29, "r²SCAN": -2.5, "PBEsol": -2.06, "PBEsol on the mesh": -2.0}, "principal_values_in_HSE06_MHz": [34.0, 30.8, 25.3], "axis_of_b_in_HSE06": "0.00 0.76 -0.65"}, {"nucleus": "²⁹Si", "count": 2, "place_Å": "-1.63 -1.61 0.46", "from_the_nearest_atom_with_the_most_spin_Å": 1.9, "neighbours": "3 C at 1.88 to 1.89 Å and 1 B at 1.90 Å", "spin_on_each_atom": {"HSE06": 0.01, "DD-PBE0": 0.011, "r²SCAN": 0.007, "PBEsol": 0.013, "PBEsol on the mesh": 0.014}, "spin_in_its_sphere_in_HSE06": {"s": -0.003, "p": -0.006, "d": 0.01}, "isotropic_a_MHz": {"HSE06": 29.1, "DD-PBE0": 26.7, "r²SCAN": 29.0, "PBEsol": 21.4, "PBEsol on the mesh": 21.6}, "axial_b_MHz": {"HSE06": 1.0, "DD-PBE0": 0.81, "r²SCAN": 0.87, "PBEsol": 0.42, "PBEsol on the mesh": 0.45}, "principal_values_in_HSE06_MHz": [31.1, 28.8, 27.4], "axis_of_b_in_HSE06": "0.35 0.93 0.11"}, {"nucleus": "²⁹Si", "count": 2, "place_Å": "3.09 -4.24 0.42", "from_the_nearest_atom_with_the_most_spin_Å": 4.52, "neighbours": "4 C at 1.86 to 1.89 Å", "spin_on_each_atom": {"HSE06": 0.011, "DD-PBE0": 0.012, "r²SCAN": 0.012, "PBEsol": 0.012, "PBEsol on the mesh": 0.013}, "spin_in_its_sphere_in_HSE06": {"s": 0.002, "p": 0.006, "d": 0.001}, "isotropic_a_MHz": {"HSE06": -15.8, "DD-PBE0": -15.7, "r²SCAN": -17.4, "PBEsol": -15.5, "PBEsol on the mesh": -19.7}, "axial_b_MHz": {"HSE06": -2.27, "DD-PBE0": -2.3, "r²SCAN": -2.35, "PBEsol": -2.35, "PBEsol on the mesh": -2.27}, "principal_values_in_HSE06_MHz": [-20.3, -13.6, -13.4], "axis_of_b_in_HSE06": "0.84 -0.38 0.39"}, {"nucleus": "²⁹Si", "count": 1, "place_Å": "0.00 -4.22 0.42", "from_the_nearest_atom_with_the_most_spin_Å": 3.28, "neighbours": "4 C at 1.88 to 1.89 Å", "spin_on_each_atom": {"HSE06": 0.002, "DD-PBE0": 0.002, "r²SCAN": 0.002, "PBEsol": 0.003, "PBEsol on the mesh": 0.003}, "spin_in_its_sphere_in_HSE06": {"s": 0.001}, "isotropic_a_MHz": {"PBEsol": -16.4, "PBEsol on the mesh": -12.3}, "axial_b_MHz": {"HSE06": -0.77, "DD-PBE0": -0.75, "r²SCAN": -0.8, "PBEsol": -0.69, "PBEsol on the mesh": -0.74}, "principal_values_in_HSE06_MHz": [-15.6, -13.4, -13.1], "axis_of_b_in_HSE06": "0.00 0.93 -0.37"}, {"nucleus": "¹³C", "count": 2, "place_Å": "-1.57 -1.58 -2.78", "from_the_nearest_atom_with_the_most_spin_Å": 2.97, "neighbours": "4 Si at 1.87 to 1.89 Å", "spin_on_each_atom": {"HSE06": 0.014, "DD-PBE0": 0.015, "r²SCAN": 0.015, "PBEsol": 0.016, "PBEsol on the mesh": 0.016}, "spin_in_its_sphere_in_HSE06": {"s": 0.001, "p": 0.007}, "isotropic_a_MHz": {"HSE06": 7.39, "DD-PBE0": 7.08, "r²SCAN": 8.36, "PBEsol": 6.39, "PBEsol on the mesh": 6.81}, "core's_part_of_a_in_HSE06_MHz": -1.34, "axial_b_MHz": {"HSE06": 1.8, "DD-PBE0": 1.83, "r²SCAN": 1.91, "PBEsol": 1.87, "PBEsol on the mesh": 1.88}, "principal_values_in_HSE06_MHz": [11.0, 5.68, 5.49], "axis_of_b_in_HSE06": "0.70 0.17 0.69"}], "agreement_between_methods": {"about": "Each is against HSE06. The overlap is 1 − Σ|s − s′|/Σ(|s| + |s′|) over all atoms, and is 1 where their spins are the same. The counts and the mean are over the shells above that have a principal value of 5 MHz or more in HSE06, and the mean is of the changes' sizes, in the principal value whose axis lies nearest to that of HSE06's largest.", "DD-PBE0": {"overlap_of_the_atoms'_spins": 0.98, "shells_with_the_same_sign_of_a": "8 of 8", "same_strongest_shell": true, "mean_change_in_the_largest_principal_value_percent": 5}, "r²SCAN": {"overlap_of_the_atoms'_spins": 0.98, "shells_with_the_same_sign_of_a": "8 of 8", "same_strongest_shell": true, "mean_change_in_the_largest_principal_value_percent": 9}, "PBEsol": {"overlap_of_the_atoms'_spins": 0.94, "shells_with_the_same_sign_of_a": "8 of 8", "same_strongest_shell": true, "mean_change_in_the_largest_principal_value_percent": 17}}, "host_crystal": {"space_group": "P6_3mc", "primitive_cell_Å": ["3.0779 0.0000 0.0000", "-1.5390 2.6655 0.0000", "0.0000 0.0000 10.0772"], "supercell_matrix": [[0, 4, 0], [2, -1, -1], [-5, -2, 0]], "nearest_image_Å": 12.3}, "run_times": ["a rough start in PBEsol or PBEsol+U, an HSE06 relaxation, and the couplings in HSE06 and then in the three other methods, and in PBEsol on a mesh, in VASP (160 atoms): 2,920 s on 16 vCPUs (AMD EPYC)."]}